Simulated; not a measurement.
{"formula": "LaPtCrO6", "space_group": "P-31c", "property": "altermagnetism and spin splitting", "method": {"name": "r²SCAN", "program": "dft", "known_error": "Its classing of a given order agreed with a second analysis for all 137 antiferromagnets in our tests, so it is as sure as the calculated order and structure."}, "notes": ["These values belong to the calculated collinear order, which may well not be the real one, and another order would have others.", "The values leave out spin–orbit coupling.", "The remaining notes are on the crystal's structure and ground state.", "The ground state's two gaps alone don't show whether spin–orbit coupling has inverted the bands.", "With spin–orbit coupling a gap in r²SCAN is usually too narrow, unless the bands are inverted, so it needn't be nearer the real one than the gap without.", "r²SCAN can choose the wrong magnetic order, or give one to a crystal that really has none."], "caution": "The crystal's structure or ground state is in some doubt; see the notes after the results.", "structure": {"cell": {"a": 5.136, "c": 10.213}, "sites": [["La", "2b", 0, 0, 0], ["Pt", "2c", "1/3", "2/3", 0.25], ["Cr", "2d", "2/3", "1/3", 0.25], ["O", "12i", 0.0152, 0.3847, 0.6461]], "relaxed_in": "r²SCAN", "starting_structure": "a calculated one from the Open Quantum Materials Database"}, "values": {"is_altermagnet": false, "largest_spin_moment_within_a_sphere_μB": 1.3}, "ground_state": {"method": "r²SCAN", "program": "dft", "energy_above_hull_meV_per_atom": 104, "magnetic_order": "antiferromagnetic", "kind_of_order_is_decided_in_this_method": false}, "notes_on_the_results": {"notes": ["In the calculated order, spins are parallel out to 5.14 Å, and opposed in all of the Cr–Cr pairs at 5.91 Å and in all at 7.83 Å. The real crystal's pattern can be another.", "It isn't an altermagnet, since an inversion takes one spin's atoms to the other's, which makes the two spins' bands the same at every k-point. None of the orders that were searched is one.", "The remaining notes are on the crystal's structure and ground state.", "The magnetic order is undecided, since the lowest states are too close to rank with confidence.", "The gap depends on the order: in r²SCAN and on the same k-points, another state, with a net moment of 1.0 μB per formula unit, has a gap that is 0.22 eV narrower.", "Without a U, the gap in r²SCAN of a compound with moments on an open d shell can be several times too narrow."]}}